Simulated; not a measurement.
{"step": "Ir(C2H4)2(Cp)* → Ir(cyclo[CCHCHCHCH])(C2H4)2* + H*", "covered_by": "O*, 14 in the cell, or 7.7 a nm²", "abbreviations": {"Cp": "cyclopentadienyl, C5H5"}, "face": "Ir(211)", "about": "Part of a network of reactions for the thermal atomic layer deposition of Ir on itself. The slab was cut from the crystal at rev-vdW-DF2's lattice (a = 3.859 Å), and is 8.5 Å thick, with its lowest 50% of atoms held. It has (111) terraces three atoms wide, between (100) steps. In rev-vdW-DF2's tests of this slab with Cl, CO and an adatom, a finer k-mesh than the energies' moved an energy of adsorption by up to 0.008 eV (0.4%), a wider cell (where the site was the same) by 0.009 eV (0.5%), and more held layers by 0.02 eV (1.2%), where the percentages are of those energies' mean size.", "method": "Plane-wave PAW DFT in our DFT code. rev-vdW-DF2 made the structures and vibrations, from starts that learned potentials proposed, and r²SCAN+rVV10, optB88-vdW and RPBE are single points on those structures. optB88-vdW is close kin to rev-vdW-DF2, so their agreement shows little. RPBE has no dispersion, so it binds large fragments too weakly, to the slab and to each other. A star marks what is adsorbed. Energies are electronic, with no zero-point energy unless they say so. PET-MAD ran with D3 dispersion. The slab is Ir120, with its lowest 60 atoms held, in a cell of 1.82 nm² by 27.5 Å, with a dipole correction. Its k-mesh is 2×2 shifted for structures and 2×2 shifted for energies, which are extrapolated from a Gaussian smearing of 0.2 eV. Each energy had a search for lower electronic states. rev-vdW-DF2's also tested for a magnet, and the other methods have spin only where it found one. In a bond or a structure the slab's atoms are marked (s) and the layer's (l), and z is from the slab's highest atom under the layer alone. Atoms count as bonded within 1.22 times the sum of their covalent radii plus 0.1 Å, and hollows of different stacking aren't told apart. Wavenumbers are with the slab held still, so by the reduced mass the stretch of a bond to one of its atoms is too low, by up to about half where that atom is much the lighter. The layer is held still too, so the stretch of a heavy atom's bond to one of its light atoms can be several times too low. The layer's copies are spectators, and whatever the equation names is added to them. Every structure has that same count, which stay whole on the slab but are arranged anew, and its energy is taken against the layer alone, as its own search arranged it, which needn't be the lowest way. What is added can squeeze the spectators into the rest of a small cell, which can cost more than on a wide face at this coverage. Only a metal atom that is added, bare or in a complex, may bond to spectators, and not if one of its ligands is their like. Any other bond to one counts as another species, and so as another step. Whether such a layer would form, or last at a process's temperature, isn't tested here. Each reactant and product is at its lowest found, in a cell of its own with the whole layer. But Ir(C2H4)2(Cp)* was sought by landing the free molecule, so a lower form may lie behind a barrier. A path may pass through such a form, and the values still count from the given one.", "the_layer_alone_in_rev-vdW-DF2": {"copies_by_their_bonds": {"O to 2 Ir": 10, "O to 3 Ir": 4}}, "search": "The learned potential PET-MAD began 18 scans and 40 guesses with the bonds half made, tried tops in 64 further arrangements of the spectators, and refined the lowest. A further search put DFT's top on the clean face among the spectators. DFT tried only the lowest few paths, and a lower one may exist. Moves between sites, of the spectators too, are taken to be faster than the step.", "known_errors": ["Against 15 barriers of small molecules on Ru, Rh, Ir and NiAl, derived from measurements (three are those of functionals that match molecular beams, one of them RPBE), the mean absolute error was 0.41 eV (46% of the mean size) in rev-vdW-DF2, 0.50 (55%) in r²SCAN+rVV10, 0.35 (39%) in optB88-vdW and 0.16 (18%) in RPBE. On average rev-vdW-DF2 put the 7 from the gas 0.56 eV (77%) too low, the 5 splittings on the surface 0.29 eV (31%) too low and the 3 recombinations 0.28 eV (22%) too high. In rev-vdW-DF2, 29 differences between them of over 0.2 eV (0.87 on average) were 58% off, and 86% had the right sign. So rev-vdW-DF2 missed our pass mark (0.2 eV and 25%, with differences under 50% off and 85% right in sign). RPBE met it. Trends between faces are barely tested. No measured case had a halogen, a precursor or a large ligand, or was on Mo or a silicide.", "In all 26 whole reactions that were checked against tabulated enthalpies (of metal halides, carbonyls and RuO₄), all four methods put the way from the gaseous precursor to the film too far uphill, by a mean 1.6 to 1.9 eV a molecule (47% to 57% of the mean size). Their spread doesn't show this error, and how it's shared among the steps is unknown.", "That check is of clean faces. Among spectators only two values were checked, water's binding among O on Ru and CO's barrier to burning among O on Rh (with 0.44 of a layer, against the measured 0.5), and the mean absolute error was 0.18 eV (20% of the mean size) in rev-vdW-DF2, 0.33 (37%) in r²SCAN+rVV10, 0.18 (21%) in optB88-vdW and 0.27 (30%) in RPBE. These are too few for a pass.", "A lower arrangement may exist. A fragment that is no step's reactant has seldom had such a start.", "Of 161 random states and tops on covered faces, a search twice as long from another seed found one lower by over 0.1 eV for 29 (18%), by 1.12 eV at most, and only a higher one for 25. It found one for 1 of the 2 that had none.", "In 14 random cases with no spin in the narrower cells, VASP's r²SCAN+rVV10 gave the saddles' heights over their two ends within 0.008 eV of this program's on average (1.0% of their mean size), and 0.04 eV at worst."], "outcome": "The top is a saddle that was converged on DFT's forces, with a negative curvature along its mode. DFT relaxations from its two sides gave the structures before and after it. Those could stop at 0.05 eV/Å, so either may be a shelf and no true minimum.", "top_above_the_reactants_eV": {"covered": {"rev-vdW-DF2": 0.83, "r²SCAN+rVV10": 0.71, "optB88-vdW": 0.89, "RPBE": 1.32, "range": "0.61 eV, 65% of their mean size (0.18 eV without RPBE)"}, "clean": {"rev-vdW-DF2": 1.1, "r²SCAN+rVV10": 1.07, "optB88-vdW": 1.23, "RPBE": 1.41}}, "top_above_the_free_molecule_eV": {"covered": {"rev-vdW-DF2": -1.13, "r²SCAN+rVV10": -1.61, "optB88-vdW": -1.3, "RPBE": 1.1, "range": "2.71 eV, 211% of their mean size (0.48 eV without RPBE)", "signs": "differ, but only by RPBE's"}, "clean": {"rev-vdW-DF2": -3.82, "r²SCAN+rVV10": -4.56, "optB88-vdW": -3.51, "RPBE": -0.93}}, "rise_of_the_top_from_the_clean_face_eV": {"rev-vdW-DF2": 2.69, "r²SCAN+rVV10": 2.95, "optB88-vdW": 2.21, "RPBE": 2.03, "range": "0.92 eV, 37% of their mean size (0.74 eV without RPBE)", "signs": "agree"}, "rates": {"about": "By transition-state theory, at kT/h over the highest in free energy of the top and the two sides, with no tunnelling, diffusion or count of equivalent paths. Where two fragments meet, a constant is per site, and is to be multiplied by both coverages. The adsorbate's atoms vibrate harmonically on a rigid slab, with imaginary modes and those under 50 cm⁻¹ raised to that, which understates the entropy of what is loosely bound. They leave out the layer's own vibrations and the entropy of its arrangements. The products apart have no energy here, so no rise to them is counted.", "°C": [200, 300, 400], "forward": {"rev-vdW-DF2_zero_point_change_to_the_top_eV": -0.13, "rev-vdW-DF2_prefactor_over_the_top_at_300_°C_per_s": "1.8e+12", "log10_rate_constant_per_s": {"rev-vdW-DF2": [4.7, 6.0, 7.0], "r²SCAN+rVV10": [6.0, 7.1, 7.9], "optB88-vdW": [4.1, 5.6, 6.6], "RPBE": [-0.5, 1.7, 3.4], "range": [6.5, 5.4, 4.5], "range_without_RPBE": [1.9, 1.5, 1.3]}}, "from_the_gas": {"about": "Of an ideal gas that is trapped at every collision, and then either leaves or takes this step, on 15 sites a nm². It assumes a free way to where the path begins, which may be a ready hole in the layer, so the real chance may be orders of magnitude lower.", "collisions_per_site_and_s_at_10_Pa": [4600.0, 4100.0, 3800.0], "log10_chance_per_collision_if_the_way_in_is_free": {"rev-vdW-DF2": [0.0, 0.0, 0.0], "r²SCAN+rVV10": [0.0, 0.0, 0.0], "optB88-vdW": [0.0, 0.0, 0.0], "RPBE": [-17.3, -15.2, -13.7], "range": [17.3, 15.2, 13.7], "range_without_RPBE": [0.0, 0.0, 0.0]}}}, "in_rev-vdW-DF2": {"apart": {"Ir(C2H4)2(Cp)*": "C to 1 Ir"}, "along_the_path": {"before": {"eV_against_the_top_on_the_structures_mesh": -0.79, "parting_C14–H15_Å": 1.1, "bonded": "C to 1 Ir"}, "top": {"eV_against_the_top_on_the_structures_mesh": 0.0, "parting_C14–H15_Å": 1.45, "bonded": "C to 1 Ir; H to 1 Ir; Ir to a spectator's O"}, "after": {"eV_against_the_top_on_the_structures_mesh": -0.47, "parting_C14–H15_Å": 2.46, "bonded": "C to 1 Ir; H to 3 Ir; Ir to a spectator's O"}}, "at_the_top": {"bonds_to_the_slab_Å": {"C14–Ir(s)": [2.07], "H15–Ir(s)": [1.71]}, "own_bonds_Å": {"Ir1–C2": 2.23, "Ir1–C5": 2.23, "C2–C5": 1.4, "Ir1–C8": 2.2, "Ir1–C11": 2.19, "C8–C11": 1.41, "Ir1–C14": 2.38, "Ir1–C16": 2.26, "C14–C16": 1.47, "Ir1–C18": 2.29, "C16–C18": 1.42, "Ir1–C20": 2.21, "C18–C20": 1.43, "Ir1–C22": 2.21, "C14–C22": 1.44, "C20–C22": 1.45}, "bader_charge_e": 1.16, "bader_charges_e": {"Ir1": 0.74, "C2": -0.07, "C5": -0.08, "C8": -0.07, "C11": -0.09, "C14": -0.15, "C16": -0.08, "C18": -0.03, "C20": -0.06, "C22": -0.07}, "work_function_eV": {"the_layer_alone": 6.82, "with_it": 4.78}, "wavenumbers_cm-1": "771i 42 50 66 93 121 140 155 177 196 227 243 279 302 320 347 366 381 446 474 524 534 558 721 740 801 810 814 824 840 874 911 928 940 959 984 995 1004 1010 1018 1027 1052 1104 1176 1180 1197 1217 1244 1282 1322 1375 1399 1416 1436 1494 1502 1651 3025 3028 3043 3051 3115 3118 3120 3143 3145 3148 3150 3159", "to_the_nearest_spectators_Å": ["Ir1–O(l) 2.25", "H12–O(l) 2.11", "H17–O(l) 2.20"], "structure_Å": "Ir1 0.00 0.00 2.92; C2 -1.86 -0.47 4.06; H3 -2.51 -0.97 3.35; H4 -1.63 -1.01 4.97; C5 -1.71 0.92 4.02; H6 -1.34 1.44 4.90; H7 -2.25 1.53 3.28; C8 0.82 -1.57 4.23; H9 0.29 -1.63 5.18; H10 1.90 -1.45 4.33; C11 0.29 -2.16 3.06; H12 -0.66 -2.69 3.09; H13 0.96 -2.48 2.25; C14 1.46 0.88 1.27; H15 0.89 -0.08 0.34; C16 0.56 1.89 1.83; H17 -0.20 2.45 1.28; C18 0.88 2.10 3.19; H19 0.45 2.86 3.83; C20 1.81 1.09 3.58; H21 2.26 0.97 4.57; C22 2.13 0.31 2.41; H23 2.84 -0.52 2.37; Ir(s) 2.01 0.66 -0.72; O(l) -1.64 -0.21 1.39; O(l) -1.86 -2.93 1.37; O(l) -2.39 2.46 1.22"}}, "notes": ["Ir(C2H4)2(Cp)* is bound differently on the clean face (Ir to 5 Ir; C to 1 Ir (×6); H to 1 Ir), so the two faces' values are of unlike states.", "The two faces' tops are bound in unlike ways, so their difference includes a change of path."], "doubts": ["The barrier to getting through the layer from the gas has no estimate here, and may be what limits this step.", "Some of these results are doubtful; see the notes after them."], "notes_on_the_results": {"doubts": ["Ir(C2H4)2(Cp)* on the clean face has a ring that lies on the slab, and holds its Ir by only one carbon, so it's well on the way to splitting.", "In rev-vdW-DF2 1 of 5 starts of Ir(C2H4)2(Cp)* on the clean face didn't stay as they were. The lowest of those became Ir(CH2CH)(C2H4)(Cp)* + H*, 0.21 eV above the given state, which may be short-lived.", "On PET-MAD 14 of 112 starts of Ir(C2H4)2(Cp)* on the clean face broke up, so it may split as it lands. Its state is only the lowest that stayed whole."]}, "run_times": ["a search for a fragment's layers with the learned potential PET-MAD (158 atoms): 4,424 s on 16 vCPUs (AMD EPYC).", "anneals by molecular dynamics, and relaxations with a learned potential, and not DFT (134 atoms): 85 s on one shared H100.", "relaxations with a learned potential, and not DFT (134 atoms): 1 s on one shared H100.", "rev-vdW-DF2 relaxation of a slab in our DFT code, 4 runs (134 atoms): 183 to 268 s each on 16 vCPUs (AMD EPYC, Intel Xeon).", "rev-vdW-DF2 single point on a slab in our DFT code, with a search for lower electronic states, 4 runs (134 to 157 atoms): 111 to 935 s each on 16 vCPUs (AMD EPYC, Intel Xeon).", "a search for a fragment's poses with the learned potential PET-MAD (143 atoms): 3,011 s on 16 vCPUs (Intel Xeon).", "a search for a step's saddles with the learned potential PET-MAD, 3 runs (143 to 157 atoms): 945 to 3,057 s each on 16 vCPUs (Intel Xeon).", "a search for a fragment's poses among spectators with the learned potential PET-MAD (157 atoms): 1,896 s on 16 vCPUs (Intel Xeon).", "rev-vdW-DF2 search for a saddle and its ends in our DFT code, with the learned potential PET-MAD choosing the steps, 3 runs (157 atoms): 2,126 to 6,745 s each on 16 vCPUs (AMD EPYC, Intel Xeon).", "r²SCAN+rVV10 single point on a slab in our DFT code, with a search for lower electronic states, 2 runs (134 to 157 atoms): 488 to 823 s each on 16 vCPUs (Intel Xeon).", "optB88-vdW single point on a slab in our DFT code, with a search for lower electronic states, 2 runs (134 to 157 atoms): 238 to 332 s each on 16 vCPUs (Intel Xeon).", "RPBE single point on a slab in our DFT code, with a search for lower electronic states, 2 runs (134 to 157 atoms): 109 to 224 s each on 16 vCPUs (AMD EPYC, Intel Xeon).", "rev-vdW-DF2 force constants of an adsorbate by finite differences in our DFT code, 4 runs (157 atoms): 1,687 to 2,855 s each on 16 vCPUs (AMD EPYC, Intel Xeon)."]}